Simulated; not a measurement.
{"formula": "MgZrAg", "space_group": "P4/nmm", "property": "relaxed structure and formation energy", "method": {"name": "r²SCAN", "program": "dft", "known_error": "On alloys and other crystals with few anions or none in our tests, it missed measured formation enthalpies by 0.05 eV per atom and volumes by 1.5% on average. Its competing phases and elements may have used any of our builds. Put on one zero, their energies agreed within 0.13 meV per atom in nine of ten, but about one magnetic run in fifty ended in another state."}, "notes": ["A learned potential took the relaxation's first steps, and DFT finished it. No distortion of lower symmetry was looked for, except any that an order of spins or orbitals brings, so the crystal may be unstable against one.", "The hull is built from a list of measured and predicted phases of these elements, in the same method. Most of those were relaxed by a learned potential and then loosely by DFT, which in a few left the potential's cell as it was.", "In our tests the cohesive energies of 22 transition metals missed by 0.4 eV per atom on average, and a compound carries its elements' errors in proportion.", "The states at the Fermi level are averaged over about 0.1 eV.", "The formation energy is relative to hcp Mg, ω-Zr (lower in r²SCAN than its usual form) and fcc Ag.", "Our list of phases has no other structure of this formula, so none was compared."], "values": {"formation_energy_eV_per_atom": -0.137, "energy_above_hull_meV_per_atom": 4, "cohesive_energy_eV_per_atom": 3.56, "band_gap_eV": 0.0, "states_at_fermi_level_per_eV_per_atom": 0.32, "unenhanced_sommerfeld_coefficient_mJ_per_K2_per_mol_of_atoms": 0.76, "density_g_per_cm3": 6.06, "volume_Å3_per_atom": 20.42, "magnetic_order": "none", "dimensions_of_bonding": 3, "is_polar": false, "nearest_neighbours_Å": {"Mg–Ag": 2.83, "Zr–Ag": 3.01}, "neighbours": {"Mg": "4 Ag at 2.83 Å and 8 Mg (4 at 3.15 and 4 at 3.32 Å)", "Zr": "4 Ag at 3.01 Å and 8 Zr (4 at 3.13 and 4 at 3.32 Å)", "Ag": "4 Mg at 2.83 Å, 4 Zr at 3.01 Å and 4 Ag at 3.32 Å"}, "shortest_distances_of_other_pairs_Å": {"Mg–Zr": 3.47}, "lowest_mixture_of_other_formulas": [{"formula": "MgAg", "space_group": "Pm-3m", "share_of_atoms": 0.667, "formation_energy_eV_per_atom": -0.211, "structure_is_from": "the Materials Project"}, {"formula": "Zr", "share_of_atoms": 0.333}], "energy_above_that_mixture_meV_per_atom": 4}, "structure": {"origin_choice": 2, "cell": {"a": 3.323, "c": 11.096}, "sites": [["Mg", "2c", 0.25, 0.25, 0.0945], ["Zr", "2c", 0.25, 0.25, 0.4071], ["Ag", "2c", 0.25, 0.25, 0.763]], "relaxed_in": "r²SCAN", "before_relaxation": {"source": "a calculated one from the Alexandria database", "space_group": "P4/nmm", "origin_choice": 2, "cell": {"a": 3.319, "c": 11.254}, "sites": [["Mg", "2c", 0.25, 0.25, 0.0922], ["Zr", "2c", 0.25, 0.25, 0.4088], ["Ag", "2c", 0.25, 0.25, 0.7633]]}}, "notes_on_the_results": {"notes": ["The relaxed crystal is itself among the listed phases, one from Alexandria.", "No lower state came from starting with parallel spins."]}, "run_times": {"relaxation_and_ground_state": ["The learned potential PET-MAD, first guess at the structure, which DFT may not use (6 atoms): 16 s on 4 vCPUs (AMD EPYC).", "r²SCAN single point, 5 runs (6 atoms): from 5 s (256 k-points, light settings) to 16 s (256 k-points, spin-polarised, light settings) on 4 vCPUs (Intel Xeon), summing to 53 s.", "r²SCAN relaxation, 2 runs (6 atoms): 6 s (324 k-points, 6 steps) and 10 s (726 k-points, 5 steps) on 16 vCPUs (AMD EPYC).", "r²SCAN single point with band energies (6 atoms, 392 k-points, bands at 164 k-points): 7 s on 4 vCPUs (AMD EPYC 9R45).", "Together these used 9.3 vCPU-minutes."]}}